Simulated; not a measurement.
{"formula": "Y2In3SnTe6", "space_group": "C2/m", "property": "plasma frequency and Fermi velocity", "method": {"name": "r²SCAN+rVV10", "program": "The DFT code and BoltzTraP2 26.3.1", "known_error": "In our tests on 28 metals, its plasma frequencies missed the measured ones by 13% in the median and were mostly too high, most of all in the magnets Fe and FeSn, at 1.7 and 2.6 times the measured."}, "notes": ["BoltzTraP2 interpolated the bands from 1102 irreducible k-points. The sums over the Fermi surface are at 300 K, without spin–orbit coupling. The plasma frequency is Drude's, unscreened. All electrons are taken to have one mean free path λ, which isn't calculated. Correlations that make electrons heavier are left out."], "structure": {"cell": {"a": 19.929, "b": 4.354, "c": 9.266, "beta": 105.8}, "sites": [["Y", "4i", 0.3324, 0, 0.1645], ["In", "2a", 0, 0, 0], ["In", "4i", 0.3337, 0, 0.6626], ["Sn", "2c", 0, 0, 0.5], ["Te", "4i", 0.1652, 0, 0.601], ["Te", "4i", 0.1703, 0, 0.0722], ["Te", "4i", 0.4931, 0, 0.2467]], "relaxed_in": "r²SCAN+rVV10", "starting_structure": "a calculated one from the Alexandria database"}, "values": {"plasma_frequency_eV": 2.02, "rms_fermi_velocity_1e5_m_per_s": 4.12, "resistivity_times_mean_free_path_1e-16_ohm_m2": 54.8, "lowest_plasma_frequency_eV": 1.69, "highest_plasma_frequency_eV": 2.31, "resistivity_times_mean_free_path_along_best_axis_1e-16_ohm_m2": 45.3, "resistivity_times_mean_free_path_along_worst_axis_1e-16_ohm_m2": 74.1}, "ground_state": {"method": "r²SCAN+rVV10", "program": "dft", "energy_above_hull_meV_per_atom": 66, "magnetic_order": "none"}, "notes_on_the_results": {"notes": ["The plasma frequency is 2.31 eV along b, 2.03 at 14° from c and 1.69 at 14° from the normal to the bc plane, with a root mean square of 2.02. On their own k-mesh, these sums have 0.30 states per eV and atom at the Fermi level.", "The resistivity times λ is 45.3 × 10⁻¹⁶ Ω m² along b, 52.2 at 26° from [10−1] and 74.1 at 15° from [101], with a harmonic mean of 54.8."]}, "run_times": {"this_property": ["r²SCAN+rVV10 single point with band energies, 7 runs (12 atoms, 135 k-points): from 16 s (bands at 60 k-points) to 60 s (bands at 1,102 k-points) on 16 vCPUs (AMD EPYC), summing to 3.7 min.", "BoltzTraP2, band interpolation and Boltzmann transport, 4 runs (12 atoms, 3 bands): from 2 s (60 irreducible k-points) to 7 s (396 irreducible k-points) on 4 vCPUs (AMD EPYC), summing to 16 s.", "Together these used 60 vCPU-minutes."]}}